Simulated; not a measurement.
{"formula": "CuMgScSe3", "space_group": "P2_1/m", "property": "electric field gradients and quadrupole couplings", "method": {"name": "r²SCAN", "program": "dft", "known_error": "In our tests on 74 crystals, 83 quadrupole couplings of various elements lay typically 10% from the measured ones, and within 25% four times in five, though small ones can be far off."}, "notes": ["The gradients are for atoms at rest. Vzz is the tensor's principal value of largest size. A coupling is the size of eQVzz/h, for the isotope's tabulated quadrupole moment Q (Stone, IAEA, INDC(NDS)-0833, 2021). A site's number counts its element's sites in the structure's order.", "The remaining notes are on the crystal's structure and ground state.", "r²SCAN puts Cu's and Ag's filled d levels too high, so such a compound's gap is typically 0.6 to 1.1 eV too narrow, and can close."], "caution": "Some of these results are doubtful; see the notes after them.", "structure": {"cell": {"a": 7.429, "b": 3.751, "c": 8.994, "beta": 102.03}, "sites": [["Cu", "2e", 0.0839, 0.25, 0.0802], ["Mg", "2e", 0.2103, 0.25, 0.7779], ["Sc", "2e", 0.6796, 0.25, 0.6749], ["Se", "2e", 0.0693, 0.25, 0.3443], ["Se", "2e", 0.5909, 0.25, 0.3542], ["Se", "2e", 0.7295, 0.25, 0.9814]], "relaxed_in": "r²SCAN", "starting_structure": "a calculated one from the Open Quantum Materials Database"}, "values": {"sites": {"Cu": {"Vzz_1e21_V_per_m2": 1.54, "asymmetry": 0.12, "Vzz_axis": "at 72° to its shortest bond (to Se)", "isotope": "63Cu", "quadrupole_coupling_size_MHz": 8.19, "highest_NQR_line_MHz": 4.1}, "Mg": {"Vzz_1e21_V_per_m2": 0.63, "asymmetry": 0.8, "isotope": "25Mg", "quadrupole_coupling_size_MHz": 3.04, "highest_NQR_line_MHz": 0.832}, "Sc": {"Vzz_1e21_V_per_m2": 0.67, "asymmetry": 0.1, "isotope": "45Sc", "quadrupole_coupling_size_MHz": 3.59, "highest_NQR_line_MHz": 0.768}, "Se1": {"Vzz_1e21_V_per_m2": 5.55, "asymmetry": 0.3}, "Se2": {"Vzz_1e21_V_per_m2": -4.18, "asymmetry": 0.12}, "Se3": {"Vzz_1e21_V_per_m2": 9.19, "asymmetry": 0.92}}}, "ground_state": {"method": "r²SCAN", "program": "dft", "energy_above_hull_meV_per_atom": 79, "magnetic_order": "none"}, "notes_on_the_results": {"notes": ["By Löwdin's projections, Cu's d orbitals hold 9.80 electrons, and dxy + dx²−y² − (dxz + dyz)/2 − dz² is 0.00, with z along the axis of Vzz. These counts move charge from anions to cations, so they compare only between sites with like neighbours, and to about 0.03 electron. A positive imbalance makes Vzz more positive, but uneven p orbitals, which aren't counted, often outweigh it.", "Where the asymmetry is near 1, Vzz's sign and axis say little."]}, "run_times": {"this_property": ["r²SCAN single point with electric field gradients (12 atoms, 150 k-points): 27 s on 4 vCPUs (AMD EPYC).", "r²SCAN single point (12 atoms, 150 k-points): 41 s on 4 vCPUs (AMD EPYC).", "Together these used 4.5 vCPU-minutes."]}}